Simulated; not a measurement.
{"reaction": "B(OiPr)3 → BH(OiPr)2 + Me2CO", "what": "β-Hydride elimination from OiPr in triisopropoxyborane, in the gas", "ligands": {"OiPr": "isopropoxo"}, "about": "Each species is calculated as one uncharged molecule in vacuum, in its lowest form found, whatever its form in a real solid, liquid or vapour. Molecules are chosen to fill series, and some have never been made.", "series": ["β-Hydride elimination from OiPr in M(OiPr)3, in the gas", "β-Hydride elimination from X in BX3, in the gas", "β-Hydride elimination from OiPr in B(OiPr)Z2, in the gas"], "method": {"program": "The DFT code, in Gaussian basis sets, with all electrons and scalar relativity (X2C).", "structures": "Shapes, conformers and spins were searched with the learned potential OrbMol-v2. The lowest few of each spin were then relaxed in PBE0-D3(BJ), which also gave the harmonic vibrations. That used x2c-TZVPPall on C and H, and the energies' basis on other atoms.", "energies": "Single points on those structures, each with a search for lower electronic states, in x2c-TZVPPall (quadruple zeta from K on) with added diffuse functions, and with no counterpoise correction. Open shells are unrestricted, and so is a singlet where that lowers it. Each species has the spin that is lowest in ωB97M-V, which is the main method. ωB97M(2) is a double hybrid.", "CCSD(T)": "On restricted Hartree–Fock orbitals, in x2c-TZVPPall, plus MP2's change on going to x2c-QZVPPall with added diffuse functions. Hf to Hg instead have cc-pwCVTZ-PP and cc-pwCVQZ-PP, with core potentials. The valence is correlated, with any shells just under it, and the rest is frozen. It isn't extrapolated to a complete basis.", "thermal_terms": "An ideal gas at 1 bar, of rigid rotors with PBE0-D3(BJ)'s unscaled harmonic vibrations. The entropy of modes under about 100 cm⁻¹ is damped by Grimme's formula. Only one conformer counts, so entropies and free energies of floppy molecules are rough. All the methods share these terms, and the spin–orbit shift.", "charges_and_bond_orders": "Intrinsic charges and spin populations come from the DFT code's own form of intrinsic atomic orbitals, and bond orders are Wiberg–Mayer indices in similar orbitals.", "spin_orbit_coupling": "Only degenerate radicals' first-order lowering is counted, from their PBE0 orbitals, or for a free atom from the DFT code's built-in PBE atom."}, "check_against_measurements": "This kind of step is unchecked, as the check had no such case. On 16 measured enthalpies of reductive elimination (of H2, CH4, SiH4 or a halogen, mostly from groups 13 and 14), ωB97M-V is off by a mean of 11 kJ/mol (3.7%), and passes the marks that were set beforehand.", "check_of_the_search": "Of 139 random reactions that were searched again, with 2.5 times the effort and other random starts, 0 of 263 species and 2 of 32 saddles came out over 4 kJ/mol lower. The largest fall in a barrier was 41 kJ/mol (13%). The reaction enthalpies moved by a mean of 0.1 kJ/mol (0.04%). That leaves out 1 whose repeat hadn't ended.", "products_less_reactants": {"enthalpy_at_298_K_kJ_per_mol": {"ωB97M-V": 174.4, "PBE0-D3(BJ)": 174.8, "r²SCAN-D4": 172.7, "ωB97M(2)": 172.4, "CCSD(T)": 176.4}, "agreement": "The 5 values agree on its sign. They span 4 kJ/mol, or 2% of ωB97M-V's.", "its_parts_kJ_per_mol": {"ωB97M-V electronic energy": 190.2, "spin–orbit shift": 0.0, "PBE0-D3(BJ) zero-point energy": -18.6, "heating to 298 K": 2.8}, "PBE0-D3(BJ)_entropy_at_298_K_J_per_mol_K": 206, "ωB97M-V_Gibbs_energy_at_1_bar_kJ_per_mol": {"298 K": 113, "500 K": 70, "700 K": 27}, "D3(BJ)_dispersion's_part_of_PBE0's_value_kJ_per_mol": 13.2}, "barrier": {"path": "One step, in the reactant's spin, in which a hydrogen moves from the ligand's β carbon to the centre, through a four-membered ring. No other mechanism was searched, and one may be faster.", "search": "It's the lowest found in 48 tries with the learned potential OrbMol-v2, refined in PBE0-D3(BJ). Only the potential's own saddle, which lies close by, was followed downhill to both sides.", "check_against_measurements": "This reaction counts as unchecked, as the check had too few cases like it. A check on 9 measured activation energies (of β-hydride elimination from alkyls of B, Al and Ga, and of the decay of SiH4, Si2H6 and GeH4) missed its marks, as only 5 gave a saddle in PBE0. With ωB97M-V added for such saddles, 9 of the same cases give one, and ωB97M-V is off by a mean of 10 kJ/mol (6.3%), and most on Si2H6, whose saddle lies under its products. Its changes between like molecules are 83% off, and too few are clear for a verdict.", "from_the_separate_reactants_to_the_saddle_without_tunnelling": {"enthalpy_at_298_K_kJ_per_mol": {"ωB97M-V": 270.9, "PBE0-D3(BJ)": 267.1, "r²SCAN-D4": 259.4, "ωB97M(2)": 276.1, "CCSD(T)": 280.8}, "agreement": "The 5 values agree on its sign. They span 21 kJ/mol, or 8% of ωB97M-V's.", "its_parts_kJ_per_mol": {"ωB97M-V electronic energy": 287.7, "spin–orbit shift": 0.0, "PBE0-D3(BJ) zero-point energy": -17.3, "heating to 298 K": 0.4}, "PBE0-D3(BJ)_entropy_at_298_K_J_per_mol_K": 11, "ωB97M-V_Gibbs_energy_at_1_bar_kJ_per_mol": {"298 K": 268, "500 K": 265, "700 K": 262}, "D3(BJ)_dispersion's_part_of_PBE0's_value_kJ_per_mol": -5.9}, "saddle_in_PBE0-D3(BJ)": {"imaginary_wavenumber_cm⁻¹": 455, "breaking": [{"bond": "C–H", "length_Å": 1.87, "order": 0.11}, {"bond": "B–O", "length_Å": 1.72, "order": 0.46}], "forming": [{"bond": "B–H", "length_Å": 1.263, "order": 0.74}], "moving_hydrogen's_intrinsic_charge_e": -0.04, "centre's_intrinsic_charge_e": 0.43, "atoms_Å": "B 0.000 0.000 0.000; C -2.872 1.133 -1.537; C -1.413 1.459 -1.297; C -0.816 2.282 -2.420; O -0.686 0.240 -1.185; H -2.980 0.546 -2.451; H -3.464 2.046 -1.640; H -3.278 0.552 -0.708; H -1.324 2.017 -0.358; H -1.354 3.224 -2.542; H 0.230 2.505 -2.210; H -0.873 1.729 -3.361; C 2.725 -0.472 1.132; C 2.081 0.142 -0.066; C 2.628 -0.158 -1.422; O 1.301 1.122 0.087; H 2.052 -0.405 1.984; H 3.039 -1.499 0.952; H 3.617 0.126 1.349; H 0.658 -1.068 -0.142; H 2.975 -1.186 -1.510; H 1.880 0.071 -2.178; H 3.485 0.509 -1.569; C -0.793 -1.965 2.400; C -1.508 -0.853 1.654; C -2.576 -0.197 2.502; O -0.584 0.150 1.266; H -0.327 -1.568 3.304; H -1.490 -2.754 2.689; H -0.016 -2.411 1.776; H -1.981 -1.276 0.757; H -2.123 0.255 3.387; H -3.080 0.590 1.939; H -3.320 -0.926 2.826"}}, "rates": {"method": "Transition-state theory for this one path, with no tunnelling or recrossing. It's capped where the step or its reverse would outrun the collisions of hard spheres 5 Å across. It's the forward rate alone, in the high-pressure limit, so a small molecule at a reactor's pressure can be far slower, and a surface far faster. The rates aren't checked against measurements, and an error of 10 kJ/mol changes one 8-fold at 300 °C. The methods share their entropies, whose error can be tenfold too, and isn't in the spread.", "200 °C": {"log10_of_the_rate_per_s": {"ωB97M-V": -16.3, "PBE0-D3(BJ)": -15.9, "r²SCAN-D4": -15.0, "ωB97M(2)": -16.9, "CCSD(T)": -17.4}, "spread_across_methods_in_powers_of_ten": 2.4, "in_ωB97M-V": {"set_by": "the saddle", "ΔH_kJ_per_mol": 271, "log10_of_the_prefactor_of_exp(−ΔH/RT)_per_s": 13.6}}, "300 °C": {"log10_of_the_rate_per_s": {"ωB97M-V": -11.0, "PBE0-D3(BJ)": -10.6, "r²SCAN-D4": -9.9, "ωB97M(2)": -11.5, "CCSD(T)": -11.9}, "spread_across_methods_in_powers_of_ten": 1.9, "in_ωB97M-V": {"set_by": "the saddle", "ΔH_kJ_per_mol": 271, "log10_of_the_prefactor_of_exp(−ΔH/RT)_per_s": 13.7}}, "400 °C": {"log10_of_the_rate_per_s": {"ωB97M-V": -7.2, "PBE0-D3(BJ)": -6.9, "r²SCAN-D4": -6.3, "ωB97M(2)": -7.6, "CCSD(T)": -8.0}, "spread_across_methods_in_powers_of_ten": 1.7, "in_ωB97M-V": {"set_by": "the saddle", "ΔH_kJ_per_mol": 271, "log10_of_the_prefactor_of_exp(−ΔH/RT)_per_s": 13.8}}}, "species": [{"species": "B(OiPr)3", "name": "triisopropoxyborane", "formula": "C9H21BO3", "spin": "singlet", "starts_relaxed": {"by the learned potential": 48, "by DFT, until clearly higher": 2}, "in_PBE0-D3(BJ)": {"bonds_to_the_centre": [{"ligand": "OiPr", "count": 3, "distances_Å": {"B–O": 1.364}, "bond_order": 1.07, "relaxed_force_constant_N_per_m": 602, "ligand's_intrinsic_charge_e": -0.22}], "angles_degrees": {"O–B–O": [120]}, "centre's_charge_e": {"intrinsic": 0.66, "Bader": 2.38}, "dipole_moment_D": 0.06, "highest_filled_level_eV": -7.9, "orbital_gap_eV": 7.71, "zero_point_energy_kJ_per_mol": 793.7, "entropy_at_298_K_J_per_mol_K": 528, "strongest_harmonic_infrared_bands_[cm⁻¹,km/mol]": [[1161, 260], [1368, 554], [1408, 219], [1442, 819], [3134, 272]], "atoms_Å": "B 0.000 0.000 0.000; C -1.030 2.892 -0.796; C -1.024 1.575 -1.545; C -2.191 1.446 -2.498; O -1.111 0.496 -0.617; H -1.949 2.991 -0.215; H -0.971 3.730 -1.494; H -0.178 2.950 -0.119; H -0.085 1.484 -2.099; H -2.163 2.240 -3.246; H -2.164 0.485 -3.012; H -3.135 1.517 -1.953; C 2.590 0.746 1.672; C 2.407 0.031 0.349; C 3.565 0.257 -0.596; O 1.230 0.510 -0.296; H 1.737 0.562 2.327; H 3.491 0.394 2.177; H 2.683 1.822 1.509; H 2.290 -1.041 0.537; H 4.494 -0.112 -0.158; H 3.398 -0.262 -1.541; H 3.680 1.323 -0.805; C -1.173 -2.987 1.681; C -1.390 -1.555 1.251; C -2.018 -0.711 2.341; O -0.117 -1.017 0.901; H -0.516 -3.025 2.553; H -2.123 -3.457 1.943; H -0.711 -3.565 0.879; H -2.034 -1.531 0.367; H -1.377 -0.701 3.226; H -2.158 0.314 1.998; H -2.992 -1.113 2.626"}}, {"species": "BH(OiPr)2", "name": "diisopropoxyborane", "formula": "C6H15BO2", "spin": "singlet", "starts_relaxed": {"by the learned potential": 32, "by DFT, until clearly higher": 1}, "in_PBE0-D3(BJ)": {"bonds_to_the_centre": [{"ligand": "H", "count": 1, "distances_Å": {"B–H": 1.199}, "bond_order": 0.94, "relaxed_force_constant_N_per_m": 366, "ligand's_intrinsic_charge_e": -0.02}, {"ligand": "OiPr", "count": 2, "distances_Å": {"B–O": 1.351}, "bond_order": 1.18, "relaxed_force_constant_N_per_m": 649, "ligand's_intrinsic_charge_e": -0.19}], "angles_degrees": {"H–B–O": [118, 121], "O–B–O": [121]}, "centre's_charge_e": {"intrinsic": 0.4, "Bader": 2.21}, "dipole_moment_D": 1.66, "highest_filled_level_eV": -8.07, "orbital_gap_eV": 7.9, "zero_point_energy_kJ_per_mol": 555.6, "entropy_at_298_K_J_per_mol_K": 439, "strongest_harmonic_infrared_bands_[cm⁻¹,km/mol]": [[1165, 166], [1370, 225], [1454, 541], [2600, 144], [3136, 163]], "atoms_Å": "B 0.000 0.000 0.000; H 1.014 -0.632 -0.106; C -2.147 1.079 2.077; C -1.207 1.783 1.122; C -0.752 3.128 1.641; O -0.038 0.984 0.925; H -2.460 0.117 1.670; H -1.653 0.911 3.036; H -3.039 1.684 2.250; H -1.707 1.911 0.157; H -0.067 3.601 0.937; H -1.608 3.789 1.790; H -0.235 3.010 2.596; C -1.344 -0.670 -3.118; C -1.053 -1.288 -1.768; C -2.065 -2.345 -1.383; O -1.076 -0.258 -0.785; H -1.331 -1.433 -3.899; H -2.328 -0.198 -3.113; H -0.599 0.088 -3.364; H -0.052 -1.733 -1.780; H -3.065 -1.909 -1.334; H -1.827 -2.770 -0.407; H -2.076 -3.152 -2.117"}}, {"species": "Me2CO", "name": "acetone", "formula": "C3H6O", "smiles": "CC(C)=O", "spin": "singlet"}], "run_times": ["search over shapes, conformers and spins, with the learned potential OrbMol-v2, 3 runs (10 to 34 atoms): 17 to 171 s each on 4 vCPUs (AMD EPYC, Intel Xeon).", "PBE0-D3(BJ) relaxations and vibrations, in the DFT code (34 atoms): 177 s on 16 vCPUs (AMD EPYC).", "single points in four functionals, with PBE0's charges and bond orders, in the DFT code, 2 runs (34 atoms): 129 to 145 s each on 16 vCPUs (AMD EPYC).", "PBE0-D3(BJ) relaxations and vibrations, in the DFT code (24 atoms): 123 s on 8 vCPUs (AMD EPYC).", "single points in four functionals, with PBE0's charges and bond orders, in the DFT code (24 atoms): 93 s on 8 vCPUs (AMD EPYC).", "PBE0-D3(BJ) relaxations and vibrations, in the DFT code (10 atoms): 15 s on 4 vCPUs (AMD EPYC).", "single points in four functionals, with PBE0's charges and bond orders, in the DFT code (10 atoms): 29 s on 4 vCPUs (AMD EPYC).", "CCSD(T) in a triple-zeta basis, and MP2 in a quadruple-zeta one, in the DFT code (34 atoms): 54 s on one H200.", "CCSD(T) in a triple-zeta basis, and MP2 in a quadruple-zeta one, in the DFT code (24 atoms): 395 s on 32 vCPUs (AMD EPYC).", "CCSD(T) in a triple-zeta basis, and MP2 in a quadruple-zeta one, in the DFT code (10 atoms): 11 s on 8 vCPUs (AMD EPYC).", "search for the saddle point, with the learned potential OrbMol-v2 (34 atoms): 435 s on 4 vCPUs (Intel Xeon).", "PBE0-D3(BJ) saddle search and vibrations, in the DFT code (34 atoms): 185 s on 16 vCPUs (AMD EPYC).", "CCSD(T) in a triple-zeta basis, and MP2 in a quadruple-zeta one, in the DFT code (34 atoms): 52 s on one H100."]}